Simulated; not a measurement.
{"formula": "AgCu2TeSe4", "space_group": "I-42m", "property": "Bader charges", "method": {"name": "r²SCAN+rVV10, with Bader's analysis of the density", "program": "our DFT code", "known_error": "In our tests on over 100 crystals, our DFT code's and VASP's mean charges of an element differed by 0.01 e in the median, and by about 0.3 e at most, in perchlorates, where our DFT code's match a calculation with all the electrons."}, "notes": ["A Bader charge is not an oxidation state: in a salt it's usually smaller, and in an alloy it also counts how the atoms share the space.", "Our own script averages the atoms' charges, and gives any maximum of the density on a bond between two like atoms of a non-metal or metalloid to those atoms.", "Electrons between the atoms, as in an electride, count as an atom's unless the density has a maximum there.", "The values leave out spin–orbit coupling."], "structure": {"cell": {"a": 5.782, "c": 11.637}, "sites": [["Ag", "2a", 0, 0, 0], ["Cu", "4d", 0, 0.5, 0.25], ["Te", "2b", 0, 0, 0.5], ["Se", "8i", 0.2443, 0.2443, 0.146]], "relaxed_in": "r²SCAN+rVV10", "starting_structure": "a calculated one from the Alexandria database"}, "values": {"mean_charges_e": {"Ag": 0.32, "Cu": 0.46, "Te": 0.72, "Se": -0.49}, "mean_basin_volumes_Å3": {"Ag": 23.0, "Cu": 14.9, "Te": 29.0, "Se": 28.1}}, "ground_state": {"method": "r²SCAN+rVV10", "program": "our DFT code", "energy_above_hull_meV_per_atom": 92, "magnetic_order": "none"}, "run_times": {"this_property": ["Our DFT code, r²SCAN+rVV10 single point with Bader charges (8 atoms, 432 k-points): 45 s on 4 vCPUs (AMD EPYC)."]}}